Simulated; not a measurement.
{"formula": "Cs6InS4", "space_group": "P6_3mc", "property": "Bader charges", "method": {"name": "r²SCAN+rVV10, with Bader's analysis of the density", "program": "our DFT code", "known_error": "In our tests on over 100 crystals, our DFT code's and VASP's mean charges of an element differed by 0.01 e in the median, and by about 0.3 e at most, in perchlorates, where our DFT code's match a calculation with all the electrons."}, "notes": ["Sites are numbered by element in the order of the structure's list, and are given only where an element's atoms differ by 0.05 e or more.", "A Bader charge is not an oxidation state: in a salt it's usually smaller, and in an alloy it also counts how the atoms share the space.", "Our own script averages the atoms' charges, and gives any maximum of the density on a bond between two like atoms of a non-metal or metalloid to those atoms.", "Electrons between the atoms, as in an electride, count as an atom's unless the density has a maximum there.", "The remaining notes are on the crystal's structure and ground state.", "r²SCAN+rVV10 can give a metal moments that are too large, or that the real one lacks, and can choose the wrong order."], "caution": "The crystal's structure or ground state is in some doubt; see the notes after the results.", "values": {"mean_charges_e": {"Cs": 0.71, "In": 1.21, "S": -1.3}, "charges_of_unlike_sites_e": {"Cs1": 0.65, "Cs2": 0.76}, "mean_basin_volumes_Å3": {"Cs": 40.9, "In": 18.5, "S": 37.5}, "electrons_outside_the_atoms_per_formula_unit": 0.27}, "structure": {"cell": {"a": 10.909, "c": 8.237}, "sites": [["Cs", "6c", 0.1362, 0.8638, 0], ["Cs", "6c", 0.47, 0.53, 0.3037], ["In", "2b", "1/3", "2/3", 0.6986], ["S", "2b", "1/3", "2/3", 0.0036], ["S", "6c", 0.2077, 0.7923, 0.603]], "relaxed_in": "r²SCAN+rVV10", "starting_structure": "a calculated one from the Alexandria database"}, "ground_state": {"method": "r²SCAN+rVV10", "program": "our DFT code", "energy_above_hull_meV_per_atom": 34, "magnetic_order": "ferromagnetic", "kind_of_order_is_decided_in_this_method": false}, "notes_on_the_results": {"notes": ["The density has maxima away from the nuclei, whose 0.27 electrons per formula unit belong to no atom.", "The basins leave out 3% of the cell, where the density is under 0.001 electrons per bohr³ or belongs to no atom.", "The remaining notes are on the crystal's structure and ground state.", "The magnetic order is undecided, since a rougher run with opposed spins, which are slight within the atomic spheres, ended near or below parallel spins and wasn't followed up.", "The ground state's Fermi level lies about 1.0 eV above a gap of about 2.1 eV, with 2 electrons between them for every 22 atoms."]}, "run_times": {"this_property": ["Our DFT code, r²SCAN+rVV10 single point with Bader charges (22 atoms, 150 k-points, spin-polarised): 2.4 min on 16 vCPUs (Intel Xeon)."]}}